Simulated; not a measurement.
{"formula": "AgUI6", "space_group": "P-31m", "property": "orbital make-up of the electronic states", "method": {"name": "r²SCAN+rVV10, with Löwdin's projections of the states", "program": "our DFT code", "known_error": "In our tests on 61 crystals, our DFT code and VASP agreed within 0.05 eV on a centre and 1 point on a share nine times in ten, but another choice of orbitals often changes a share by 10 to 60% of itself, and typically moves a centre by 0.1 eV, or by 0.3 for an early metal's d and 0.7 for a metal's p."}, "notes": ["Our DFT code projects the states on free atoms' orbitals, made orthogonal by Löwdin's method, and our own script averages over energy, so counts and shares are approximate.", "A shell's centre is the mean energy of the middle 80% of its filled states, over all its element's atoms, and its marks are the means around their 10% and 90% points. Its count includes its share of the bonds, so a formally empty shell has one too.", "Energies are from the valence-band top, and states are counted down to −12 eV, or −17 for U 6d and I 5p. A shell may have gaps between its marks, so its centre is a mean and needn't be a level. Weight in a distant band can pull a mark far out, and the centre too.", "In reality the 5f states of U are much changed by spin–orbit coupling and by correlation, which are left out, so their figures are only a rough guide.", "The shares of the highest filled and the lowest empty state are means over any states that are degenerate with them. Those within 0.3 eV can differ, since a flatter band nearby can outweigh that state.", "The rest of the states lies in shells that aren't named, such as most elements' outer s, or in no orbital, as between the atoms. Most metals' empty p shells aren't projected on, so their neighbours' counts and shares take in part of that weight.", "The d shell of U is wide enough to take in part of the neighbours' states, so its weight in the filled states can be too high.", "These states are calculated without spin–orbit coupling, which would split I 5p.", "The remaining notes are on the crystal's structure and ground state.", "A partly filled 5f shell has several states in r²SCAN, and a calculation can end in one that is up to 0.1 eV per atom above the lowest, with another gap and another ranking of the magnetic orders.", "The ground state's moments on uranium are the spins alone, without the orbital moments that spin–orbit coupling brings. The real moments on uranium, and their order, may be quite different, or they may vanish.", "r²SCAN puts the filled 5f levels of uranium too high and the empty ones too low, so the real gap may be much wider than r²SCAN's, as it was by 1.5 to 2 eV in our tests of three dioxides.", "r²SCAN+rVV10 can choose the wrong magnetic order, or give one to a crystal that really has none."], "caution": "The crystal's structure or ground state is in some doubt; see the notes after the results.", "values": {"filled_shells": {"Ag 4d": {"electrons_per_atom": 9.9, "centre_eV": -3.1, "lower_mark_eV": -3.8, "upper_mark_eV": -1.3}, "U 6d": {"electrons_per_atom": 2.7, "centre_eV": null, "lower_mark_eV": null, "upper_mark_eV": -1.5}, "U 5f": {"electrons_per_atom": 2.9, "centre_eV": -0.97, "lower_mark_eV": -1.9, "upper_mark_eV": -0.4}, "I 5p": {"electrons_per_atom": 5.1, "centre_eV": -1.84, "lower_mark_eV": -3.4, "upper_mark_eV": -0.5}}, "shares_within_0.3_eV_of_the_valence_band_top_percent": {"I 5p": 76, "Ag 4d": 17, "U 5f": 5, "U 6d": 1, "the rest": 1}, "shares_within_0.3_eV_of_the_conduction_band_bottom_percent": {"U 5f": 67, "I 5p": 30, "Ag 4d": 1, "the rest": 2}, "shares_of_the_highest_filled_state_percent": {"I 5p": 77, "Ag 4d": 19, "U 6d": 4}, "shares_of_the_lowest_empty_state_percent": {"U 5f": 77, "I 5p": 21, "the rest": 2}}, "structure": {"cell": {"a": 7.268, "c": 6.99}, "sites": [["Ag", "1a", 0, 0, 0], ["U", "1b", 0, 0, 0.5], ["I", "6k", 0.3299, 0, 0.258]], "relaxed_in": "r²SCAN+rVV10", "starting_structure": "a guess, made by putting other elements into another crystal's structure, and relaxing or resizing it with learned potentials"}, "ground_state": {"method": "r²SCAN+rVV10", "program": "our DFT code", "energy_above_hull_meV_per_atom": 0, "magnetic_order": "antiferromagnetic"}, "notes_on_the_results": {"notes": ["Part of U 6d lies far down, among the s bands, which pull its lower mark down to −12.1 eV, and can pull its centre too, which comes out at −3.79 eV, so neither is given as a value.", "The remaining notes are on the crystal's structure and ground state.", "The ground state's band edges weren't searched for again with spin–orbit coupling, so its gap with that may be too wide."]}, "run_times": {"this_property": ["Our DFT code, r²SCAN+rVV10 single point with density of states (16 atoms, 60 k-points, 320-point k-mesh for the density of states, spin-polarised): 3.1 min on 16 vCPUs (Intel Xeon)."]}}